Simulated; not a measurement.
{"formula": "CaCu2SiSe4", "space_group": "I-42m", "property": "relaxed structure and formation energy", "method": {"name": "r²SCAN", "program": "dft", "known_error": "On compounds other than oxides and halides in our tests, it missed measured formation enthalpies by 0.06 eV per atom and volumes by 1.6% on average. Its competing phases and elements may have used one too. Put on one zero, their energies agreed within 0.13 meV per atom in nine of ten, but about one magnetic run in fifty ended in another state."}, "notes": ["A learned potential took the relaxation's first steps, and DFT finished it. No distortion of lower symmetry was looked for, except any that an order of spins or orbitals brings, so the crystal may be unstable against one.", "The hull is built from a list of measured and predicted phases of these elements, in the same method. Most of those were relaxed by a learned potential and then loosely by DFT, which in a few left the potential's cell as it was.", "In our tests the cohesive energies of 22 transition metals missed by 0.4 eV per atom on average, and a compound carries its elements' errors in proportion.", "The formation energy is relative to fcc Ca, fcc Cu, diamond Si and trigonal Se.", "Our list of phases has no other structure of this formula, so none was compared.", "r²SCAN puts Cu's and Ag's filled d levels too high, so such a compound's gap is typically 0.6 to 1.1 eV too narrow, and can close."], "structure": {"cell": {"a": 6.155, "c": 9.747}, "sites": [["Ca", "2a", 0, 0, 0], ["Cu", "4d", 0, 0.5, 0.25], ["Si", "2b", 0, 0, 0.5], ["Se", "8i", 0.2103, 0.2103, 0.3605]], "relaxed_in": "r²SCAN", "before_relaxation": {"source": "a calculated one from the Alexandria database", "space_group": "I-42m", "cell": {"a": 6.154, "c": 10.051}, "sites": [["Ca", "2a", 0, 0, 0], ["Cu", "4d", 0, 0.5, 0.25], ["Si", "2b", 0, 0, 0.5], ["Se", "8i", 0.2114, 0.2114, 0.3614]]}}, "values": {"formation_energy_eV_per_atom": -0.797, "energy_above_hull_meV_per_atom": 64, "cohesive_energy_eV_per_atom": 3.88, "band_gap_eV": 1.54, "gap_is_direct": false, "least_direct_gap_eV": 1.68, "density_g_per_cm3": 4.6, "volume_Å3_per_atom": 23.08, "magnetic_order": "none", "dimensions_of_bonding": 3, "is_polar": false, "nearest_neighbours_Å": {"Si–Se": 2.28, "Cu–Se": 2.45, "Ca–Se": 2.87}, "neighbours": {"Ca": "4 Se at 2.87 Å [CaSe₄ tetrahedron, angles 103 to 123°]", "Cu": "4 Se at 2.45 Å [CuSe₄, with angles of 101 and 128°]", "Si": "4 Se at 2.28 Å [SiSe₄ tetrahedron]", "Se": "1 Si at 2.28 Å, 2 Cu at 2.45 Å and 1 Ca at 2.87 Å"}, "shortest_distances_of_other_pairs_Å": {"Ca–Cu": 3.93, "Cu–Si": 3.93}, "lowest_mixture_of_other_formulas": [{"formula": "Cu3SiSe4", "space_group": "I-42m", "share_of_atoms": 0.571, "formation_energy_eV_per_atom": -0.36, "structure_is_from": "OQMD"}, {"formula": "Ca2SiSe4", "space_group": "Pnma", "share_of_atoms": 0.312, "formation_energy_eV_per_atom": -1.553, "structure_is_from": "the Materials Project"}, {"formula": "CaSe", "space_group": "Fm-3m", "share_of_atoms": 0.071, "formation_energy_eV_per_atom": -2.324, "structure_is_from": "the Materials Project"}, {"formula": "Cu4Si", "space_group": "P2_13", "share_of_atoms": 0.045, "formation_energy_eV_per_atom": -0.081, "structure_is_from": "our own calculations"}], "energy_above_that_mixture_meV_per_atom": 64}, "notes_on_the_results": {"notes": ["Through its 4 Se, Ca shares corners with 8 Cu and 4 Si. Through its 4 Se, Cu shares corners with 4 Ca, 4 Cu (Cu–Se–Cu 125°) and 4 Si. Through its 4 Se, Si shares corners with 4 Ca and 8 Cu.", "No moments survive from a start with parallel spins.", "The band gap is indirect, from the zone-boundary point k = (0.5, 0.5, 0) to Γ. The least direct gap lies at Γ. Here k is in the reciprocal axes of the conventional cell."]}, "run_times": {"relaxation_and_ground_state": ["The learned potential PET-MAD, first guess at the structure, which DFT may not use (8 atoms): 12 s on 4 vCPUs (AMD EPYC).", "r²SCAN single point, 2 runs (8 atoms): 13 s (200 k-points) and 14 s (75 k-points, spin-polarised) on 4 vCPUs (AMD EPYC).", "r²SCAN relaxation (8 atoms, 75 k-points, 6 steps): 17 s on 4 vCPUs (AMD EPYC).", "r²SCAN single point with band energies, 2 runs (8 atoms, 75 k-points): 11 s (bands at 14 k-points) and 25 s (bands at 60 k-points) on 4 vCPUs (AMD EPYC).", "Together these used 6.1 vCPU-minutes."]}}